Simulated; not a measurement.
{"formula": "BaCaMgAsP", "space_group": "Cmc2_1", "property": "band gap", "method": {"name": "HSE06, without phonons or spin–orbit coupling, but for the values that name the coupling", "program": "dft", "known_error": "In our tests on 150 semiconductors to which it gave 1 to 4 eV, HSE06 missed the measured gap by 0.3 eV on average, and was up to about 1 eV too narrow in ionic ones."}, "notes": ["Coordinates of k are in the reciprocal axes of the conventional cell."], "structure": {"cell": {"a": 4.394, "b": 17.381, "c": 7.118}, "sites": [["Ba", "4a", 0, 0.2018, 0], ["Ca", "4a", 0, 0.0287, 0.309], ["Mg", "4a", 0, 0.4066, 0.1412], ["As", "4a", 0, 0.4443, 0.5171], ["P", "4a", 0, 0.1613, 0.5511]], "relaxed_in": "r²SCAN+rVV10", "starting_structure": "a calculated one from the Open Quantum Materials Database"}, "values": {"band_gap_eV": 1.31, "gap_type": "indirect", "valence_top_at": "Γ", "conduction_bottom_at": "zone-boundary point k = (0, 1, 0)", "least_direct_gap_eV": 1.5, "least_direct_gap_at": "zone-boundary point k = (0, 1, 0)", "band_gap_with_spin_orbit_eV": 1.29}, "ground_state": {"method": "r²SCAN+rVV10", "program": "dft", "energy_above_hull_meV_per_atom": 4, "band_gap_eV": 1.03, "magnetic_order": "none"}, "notes_on_the_results": {"notes": ["The gap with spin–orbit coupling is HSE06's, less the 0.02 eV that the coupling takes from the gap in r²SCAN on this structure."]}, "run_times": {"this_property": ["HSE06 single point with band energies (10 atoms, 48 k-points, bands at 3 k-points): 39 s on 16 vCPUs (AMD EPYC).", "r²SCAN single point, 2 runs (10 atoms): 15 s (40 k-points) and 27 s (162 k-points) on 4 vCPUs (AMD EPYC).", "r²SCAN single point with band energies, 2 runs (10 atoms, 40 k-points): 12 s (bands at 8 k-points) and 29 s (bands at 63 k-points) on 4 vCPUs (AMD EPYC).", "r²SCAN+SOC single point with band energies (10 atoms, 40 k-points, with a search for the band edges over many further k-points): 54 s on 16 vCPUs (AMD EPYC).", "Together these used 30 vCPU-minutes.", "Of these, the runs added for a study of the band edges with spin–orbit coupling (methods run: r²SCAN, r²SCAN+SOC) used 20 vCPU-minutes.", "A calculation may also rest on runs that weren't added for it."]}}